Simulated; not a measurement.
{"formula": "CuZn2WO6", "space_group": "P2_1/c", "property": "refractive index and optical absorption", "method": {"name": "r²SCAN by independent particles, moved to HSE06's gap, without excitons, local fields, phonons or spin–orbit coupling", "program": "dft", "known_error": "We have no test on magnets, and in our tests on 54 other crystals with direct gaps over 1.2 eV, it missed the refractive index measured below the gap by 3% on average."}, "notes": ["The onsets share the error of HSE06's gap. In our tests on nine magnetic oxides of copper, HSE06's gap was always wider than the measured one, by 1.4 eV on average.", "The remaining notes are on the crystal's structure and ground state.", "r²SCAN can choose the wrong magnetic order, or give one to a crystal that really has none."], "caution": "Some of these results are doubtful; see the notes after them.", "structure": {"cell": {"a": 4.951, "b": 5.079, "c": 9.826, "beta": 120.85}, "sites": [["Cu", "2a", 0, 0, 0], ["Zn", "4e", 0.2241, 0.0296, 0.7357], ["W", "2d", 0.5, 0, 0.5], ["O", "4e", 0.2098, 0.7035, 0.3942], ["O", "4e", 0.1394, 0.1931, 0.4558], ["O", "4e", 0.4443, 0.1179, 0.3018]], "relaxed_in": "r²SCAN", "starting_structure": "a calculated one from the Alexandria database"}, "values": {"refractive_index_at_long_wavelengths": 2.29, "electronic_permittivity": 5.23, "refractive_index_at_589_nm": 2.39, "refractive_index_at_589_nm_by_polarisation": {"at 42° from c": 2.26, "along b": 2.42, "at 11° from a": 2.49}, "birefringence_at_long_wavelengths": 0.177, "birefringence_at_589_nm": 0.228, "abbe_number": 15, "onset_of_direct_absorption_at_1_per_μm_eV": 3.38, "onset_above_band_gap_eV": 0.01, "onset_of_direct_absorption_at_10_per_μm_eV": 3.4, "direct_absorption_at_589_nm_per_μm": 0, "efficiency_of_an_ideal_solar_cell_0.5_μm_thick_by_direct_absorption_percent": 1.8}, "ground_state": {"method": "r²SCAN", "program": "dft", "energy_above_hull_meV_per_atom": 101, "magnetic_order": "antiferromagnetic"}, "notes_on_the_results": {"notes": ["Every transition is moved up by 1.88 eV, which makes the least direct gap 3.38 eV, as in HSE06. That is also its band gap, to within 0.02 eV.", "The transition across r²SCAN's least direct gap is weak: its Kane energy 2|p|²/m is 0.33 eV, as a mean over polarisations. That is summed over the 2 transitions within about 0.03 eV of the lowest. The first transition at that point whose mean Kane energy is 1 eV or more lies 2.02 eV higher. But absorption is strong just above that gap, so the transition across the least direct gap doesn't describe the edge.", "The polarisations' onsets lie close together: their spread, from where one reaches 1 per μm to where all do, is 0.07 eV.", "Up to 10 eV, the mean ε₂, smoothed by 0.1 eV, has peaks of 2.5 at 3.5 eV and 7.1 at 6.2 eV.", "The shift exceeds the gap that it corrects, so the strength of the absorption near the edge is uncertain. Where that absorption is strong, the index is uncertain too, even at long wavelengths. In a magnet one shift for all transitions is crude, and those within an ion's own shell, which colour many such crystals, are missing. If p, d or f levels of W form a band edge, spin–orbit coupling mixes them, which can brighten a weak or forbidden transition, though not one that parity forbids.", "The remaining notes are on the crystal's structure and ground state.", "Another structure of this formula, one from the Materials Project in space group P1, lies 17 meV per atom below the crystal.", "Without a U, the gap in r²SCAN of a compound with moments on an open d shell can be several times too narrow."]}, "run_times": {"this_property": ["HSE06 single point with band energies (40 atoms, 18 k-points, bands at 8 k-points, spin-polarised): 99 s on 32 vCPUs (Intel Xeon).", "r²SCAN single point with independent-particle optics (40 atoms, 96 k-points, 48-point k-mesh for the optics, 307 bands, k·p interpolation between the k-points, spin-polarised): 3.6 min on 16 vCPUs (Intel Xeon).", "r²SCAN single point with independent-particle optics (40 atoms, 96 k-points, 1 k-point for the optics, 69 empty bands, spin-polarised): 4.4 min on 16 vCPUs (Intel Xeon).", "Together these used 3.0 vCPU-hours."]}}